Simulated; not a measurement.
{"material": "amorphous SiO₂/largely crystalline HfO₂ with an oxide layer of 75% Lu and 25% Ba", "family": "dipole layers between amorphous silica and largely crystalline hafnia", "design": {"dopant": "Lu", "codopant": "Ba", "share": 25}, "added_cations_1e14_per_cm2": {"Ba": 1.81, "Lu": 5.44}, "method": "Learned potentials made this structure. NEP89 quenched the two films, and PET-MAD relaxed them, and then, with every mass set to 25 u, melted the middle of the stack at 5000 K, held it at 3200 K for 4.5 ps, cooled it to 1400 K in 9 ps and then to 100 K, and relaxed it. r²SCAN at 500 eV (PAW, Γ point, dipole correction) then relaxed it for up to 12 steps, towards 0.12 eV/Å. Atoms tagged 0 stayed where the potentials put them, and those tagged 2 moved as one body. The undoped stacks' and crystalline oxides' values were calculated beforehand in the DFT code, with the same PAW files. A threshold shift is the vacuum step of a blank, which is the same stack with a layer of HfO₂, less this stack's.", "check_against_measurements": "This method missed its check: for six elements, differences between mean shifts were 0.32 V off, where 0.25 was allowed and predicting no change gives 0.44. That supports a large change's direction, and not its size. The other quantities are unchecked. No measured shift was compared for Ba. No measured shift was compared for Lu.", "limits": "There is no silicon channel, gate metal or fixed charge, and the layer was put at the interface by hand. The potentials have no explicit long-range electrostatics. PET-MAD's energies favour large dipoles more than r²SCAN's do, so it probably exaggerates differences between layers. The slab's free faces can set its gap. The melt's height is fixed by an assumed volume for each oxide, which the added thickness mostly repeats.", "note": "This is one small glass. Its step scatters from glass to glass by 0.6 to 1.2 V, depending on the layer, so only the mean of many is a prediction. A state's shares are as the DFT code divides it among the atoms, and another division would give other shares.", "zero_of_the_shifts": "The blank only adds HfO₂ to HfO₂, which should shift nothing, yet its vacuum step lies 0.26 ± 0.05 V from that of the stack with no layer, for an unknown cause. So the zero of these shifts is unsure by about that much, and those from the blank were mostly more negative than the measured ones.", "threshold_shift_of_all_cells_V": {"mean": -0.548, "standard_error": 0.073, "cells": 128, "mean_from_the_stack_with_no_layer": -0.284}, "r2SCAN": {"vacuum_step_hafnia_less_silica_eV": -0.108, "slab_gap_eV": 3.417, "highest_filled_state_shares": {"Si": 0.0, "O": 0.96, "Hf": 0.04, "Lu": 0.0, "Ba": 0.0}, "lowest_empty_state_shares": {"Si": 0.0, "O": 0.41, "Hf": 0.58, "Lu": 0.01, "Ba": 0.0}, "threshold_shift_V": -1.808, "largest_force_left_eV_per_angstrom": 0.631, "dopants": {"Ba": {"effective_coordination_number": 7.02, "oxygen_bond_angstrom": 2.788, "share_of_its_oxygens_on_Si": 0.15, "share_of_its_oxygens_on_Hf": 1.0}, "Lu": {"effective_coordination_number": 5.11, "oxygen_bond_angstrom": 2.216, "share_of_its_oxygens_on_Si": 0.68, "share_of_its_oxygens_on_Hf": 0.36}}, "Si_O_Si_bridges": 42, "oxygens_on_one_Si": 13, "O_O_bonds": 0}, "structure_from_the_learned_potentials": {"cell_angstrom": [10.5, 10.5, 29.0], "elements": "Si Si O O Si O Si O O O O O Si O O O Si O O O O Si O O Si O O O O O Si O O O O O O Si O O Si O O O Si O O O O O O Si O Si O O O Si O Si Si O Si Si Si Si Si O Si O Si O O O O Hf O Hf O O Hf O O Hf Hf Hf O Hf Hf O Hf O O O O O O O O Hf Hf O O O Hf Hf O Hf O O O O O Hf O O Hf Hf O O O Hf O O O O O Hf O O O Hf Hf O O O O Hf Hf Hf O O O O Lu Lu O O O O Ba O Lu O O Lu Lu O O Lu O Ba O", "tags": "1110110010101001010011110011100110001110111001110010000001111010000001102221222211111211211112222121222122122211211222111121112111222122112121211111111111111111111", "positions_angstrom": [[8.708, 8.05, 11.066], [7.56, 4.024, 12.846], [9.766, 7.582, 9.87], [8.092, 8.083, 7.686], [0.342, 3.248, 8.907], [1.921, 4.412, 16.347], [3.524, 4.917, 7.711], [3.116, 3.634, 6.767], [1.727, 8.945, 12.977], [4.098, 6.416, 5.219], [4.313, 3.166, 11.201], [0.769, 2.7, 5.79], [0.573, 7.878, 13.107], [2.774, 8.664, 6.189], [2.64, 6.227, 7.352], [7.896, 1.389, 9.392], [5.498, 5.743, 5.852], [0.673, 4.771, 9.247], [1.29, 6.825, 5.264], [4.812, 10.078, 5.783], [2.568, 8.338, 9.855], [4.372, 4.682, 10.659], [5.989, 4.262, 13.084], [3.733, 0.258, 10.736], [6.309, 0.128, 5.978], [5.06, 5.32, 7.358], [2.867, 6.252, 14.437], [3.485, 5.726, 11.63], [3.374, 4.839, 9.328], [6.863, 2.955, 7.421], [2.055, 2.389, 6.746], [5.324, 1.873, 9.424], [3.485, 6.446, 17.08], [10.346, 6.828, 7.605], [1.585, 2.335, 8.305], [8.13, 5.674, 8.699], [1.164, 1.323, 12.328], [7.913, 0.475, 10.712], [6.487, 0.824, 11.47], [6.619, 6.899, 5.796], [0.438, 1.061, 10.916], [0.019, 2.474, 10.274], [7.647, 6.834, 11.066], [3.594, 10.123, 8.218], [2.75, 7.057, 5.958], [7.894, 4.207, 11.17], [5.776, 5.259, 10.128], [7.89, 9.348, 10.576], [6.418, 1.572, 5.218], [9.166, 7.465, 5.364], [9.38, 0.654, 11.47], [3.431, 10.082, 6.612], [10.021, 4.987, 5.853], [7.791, 7.989, 6.078], [2.642, 0.963, 6.248], [6.151, 4.342, 5.244], [6.517, 0.387, 7.563], [2.457, 5.593, 12.99], [9.688, 8.275, 12.295], [2.791, 9.913, 9.656], [4.872, 1.498, 11.013], [9.66, 3.036, 7.774], [7.396, 5.431, 10.241], [9.029, 7.041, 8.525], [10.364, 6.546, 5.994], [6.956, 3.012, 5.788], [6.589, 1.735, 8.448], [8.534, 3.008, 5.391], [9.867, 3.431, 6.199], [8.6, 4.997, 13.589], [3.12, 5.422, 15.911], [7.341, 9.453, 5.525], [5.982, 7.421, 23.776], [8.374, 9.17, 21.768], [3.174, 0.42, 23.723], [4.136, 0.597, 16.357], [5.653, 2.17, 21.964], [9.791, 0.417, 22.254], [5.981, 0.421, 23.776], [3.125, 9.171, 21.766], [9.018, 7.831, 18.189], [4.29, 2.222, 17.675], [9.883, 3.938, 20.121], [0.658, 2.398, 19.775], [0.331, 5.721, 19.543], [7.126, 9.17, 23.353], [4.704, 7.36, 19.991], [8.326, 1.025, 18.574], [4.54, 7.42, 22.249], [10.448, 0.388, 14.885], [0.801, 10.401, 18.168], [7.363, 4.769, 16.137], [9.685, 5.856, 17.895], [5.653, 5.67, 21.964], [3.124, 2.171, 21.766], [0.732, 0.417, 23.779], [3.124, 5.674, 21.767], [9.708, 7.247, 20.092], [8.422, 3.921, 23.728], [5.952, 3.58, 16.762], [1.878, 5.667, 23.354], [5.981, 3.921, 23.777], [0.402, 9.169, 21.966], [5.374, 5.041, 18.002], [7.127, 5.67, 23.354], [1.877, 2.168, 23.354], [2.024, 6.474, 19.272], [7.126, 2.169, 23.354], [0.732, 3.918, 23.782], [3.173, 3.92, 23.722], [2.778, 1.831, 14.88], [7.732, 9.754, 14.404], [8.374, 2.171, 21.769], [3.827, 5.747, 19.179], [9.898, 0.663, 19.866], [3.174, 7.421, 23.725], [9.79, 7.418, 22.254], [4.541, 3.921, 22.25], [4.617, 0.433, 20.122], [10.31, 3.263, 15.135], [9.055, 10.107, 17.304], [3.732, 2.153, 19.582], [0.402, 5.668, 21.967], [7.261, 2.603, 18.052], [4.564, 3.945, 20.15], [2.096, 3.638, 19.311], [0.401, 2.168, 21.969], [9.332, 9.272, 15.337], [5.577, 1.952, 15.39], [2.018, 0.894, 19.496], [0.734, 7.418, 23.779], [1.878, 9.167, 23.353], [9.79, 3.918, 22.255], [4.546, 1.361, 12.696], [8.423, 7.42, 23.728], [8.423, 0.419, 23.726], [7.154, 10.421, 19.504], [5.61, 9.199, 19.391], [4.541, 0.422, 22.251], [1.309, 2.537, 16.129], [5.652, 9.171, 21.963], [7.05, 7.874, 18.613], [8.374, 5.672, 21.769], [8.511, 7.557, 16.229], [1.665, 6.473, 9.978], [4.228, 3.247, 13.745], [1.268, 0.075, 9.933], [4.932, 9.669, 17.563], [1.184, 6.472, 12.338], [2.134, 0.419, 16.819], [7.3, 4.916, 19.616], [10.483, 7.646, 14.586], [6.341, 0.713, 13.819], [4.5, 10.054, 14.671], [2.3, 4.047, 13.208], [9.921, 1.902, 13.58], [2.786, 0.193, 13.35], [0.115, 1.978, 17.798], [4.414, 4.487, 15.53], [9.225, 5.413, 15.547], [0.427, 8.54, 17.947], [5.84, 7.384, 16.126], [7.875, 2.426, 13.27]]}, "structure_after_r2SCAN": {"cell_angstrom": [10.5, 10.5, 29.0], "elements": "Si Si O O Si O Si O O O O O Si O O O Si O O O O Si O O Si O O O O O Si O O O O O O Si O O Si O O O Si O O O O O O Si O Si O O O Si O Si Si O Si Si Si Si Si O Si O Si O O O O Hf O Hf O O Hf O O Hf Hf Hf O Hf Hf O Hf O O O O O O O O Hf Hf O O O Hf Hf O Hf O O O O O Hf O O Hf Hf O O O Hf O O O O O Hf O O O Hf Hf O O O O Hf Hf Hf O O O O Lu Lu O O O O Ba O Lu O O Lu Lu O O Lu O Ba O", "tags": "1110110010101001010011110011100110001110111001110010000001111010000001102221222211111211211112222121222122122211211222111121112111222122112121211111111111111111111", "positions_angstrom": [[8.732, 8.025, 11.062], [7.53, 4.09, 12.779], [9.781, 7.558, 9.867], [8.092, 8.083, 7.686], [0.343, 3.246, 8.91], [1.836, 4.267, 16.092], [3.524, 4.917, 7.711], [3.116, 3.634, 6.767], [1.781, 8.966, 12.719], [4.098, 6.416, 5.219], [4.347, 3.164, 11.157], [0.769, 2.7, 5.79], [0.649, 7.909, 13.034], [2.774, 8.664, 6.189], [2.64, 6.227, 7.352], [7.909, 1.379, 9.36], [5.498, 5.743, 5.852], [0.675, 4.77, 9.225], [1.29, 6.825, 5.264], [4.812, 10.078, 5.783], [2.558, 8.342, 9.815], [4.396, 4.688, 10.645], [5.953, 4.408, 12.958], [3.733, 0.256, 10.736], [6.309, 0.128, 5.978], [5.06, 5.32, 7.358], [2.918, 6.218, 14.394], [3.508, 5.743, 11.592], [3.375, 4.825, 9.32], [6.863, 2.955, 7.421], [2.055, 2.389, 6.746], [5.317, 1.862, 9.4], [3.317, 6.272, 17.083], [10.346, 6.828, 7.605], [1.585, 2.335, 8.305], [8.13, 5.674, 8.699], [1.092, 1.282, 12.39], [7.921, 0.441, 10.662], [6.499, 0.766, 11.41], [6.619, 6.899, 5.796], [0.443, 1.076, 10.939], [0.023, 2.476, 10.276], [7.642, 6.836, 11.057], [3.594, 10.123, 8.218], [2.75, 7.057, 5.958], [7.885, 4.21, 11.11], [5.767, 5.304, 10.08], [7.927, 9.32, 10.536], [6.418, 1.572, 5.218], [9.166, 7.465, 5.364], [9.375, 0.633, 11.424], [3.431, 10.082, 6.612], [10.021, 4.987, 5.853], [7.791, 7.989, 6.078], [2.642, 0.963, 6.248], [6.151, 4.342, 5.244], [6.517, 0.387, 7.563], [2.489, 5.573, 12.956], [9.688, 8.224, 12.312], [2.783, 9.921, 9.657], [4.898, 1.49, 10.987], [9.66, 3.036, 7.774], [7.383, 5.446, 10.215], [9.029, 7.041, 8.525], [10.364, 6.546, 5.994], [6.956, 3.012, 5.788], [6.589, 1.735, 8.448], [8.534, 3.008, 5.391], [9.867, 3.431, 6.199], [8.547, 5.096, 13.512], [3.055, 5.303, 15.844], [7.341, 9.453, 5.525], [6.119, 7.427, 23.641], [8.511, 9.176, 21.634], [3.311, 0.426, 23.589], [4.249, 0.573, 16.279], [5.79, 2.177, 21.83], [9.928, 0.423, 22.119], [6.118, 0.427, 23.642], [3.261, 9.178, 21.632], [9.087, 7.76, 18.054], [4.419, 2.189, 17.594], [9.938, 3.941, 19.982], [0.822, 2.512, 19.644], [0.486, 5.712, 19.416], [7.262, 9.176, 23.219], [4.801, 7.313, 19.871], [8.36, 1.093, 18.663], [4.677, 7.427, 22.115], [10.935, 0.439, 15.081], [0.856, 10.47, 18.082], [7.411, 4.744, 16.125], [9.808, 5.874, 17.738], [5.79, 5.676, 21.829], [3.261, 2.178, 21.632], [0.869, 0.423, 23.645], [3.261, 5.68, 21.632], [9.859, 7.284, 19.912], [8.559, 3.928, 23.593], [5.974, 3.548, 16.76], [2.014, 5.674, 23.22], [6.118, 3.928, 23.643], [0.539, 9.175, 21.832], [5.384, 5.085, 17.91], [7.264, 5.676, 23.22], [2.014, 2.174, 23.219], [2.069, 6.748, 19.341], [7.263, 2.176, 23.22], [0.869, 3.925, 23.647], [3.309, 3.926, 23.588], [2.95, 1.752, 14.812], [8.377, 10.371, 14.351], [8.51, 2.178, 21.635], [3.757, 5.693, 19.129], [10.079, 0.71, 19.776], [3.31, 7.427, 23.591], [9.926, 7.424, 22.12], [4.678, 3.928, 22.115], [4.764, 0.419, 19.987], [10.165, 3.13, 14.988], [9.071, 10.374, 17.26], [3.909, 2.103, 19.501], [0.538, 5.674, 21.833], [7.265, 2.648, 18.095], [4.67, 3.924, 20.032], [2.142, 3.948, 19.265], [0.538, 2.175, 21.834], [9.681, 9.316, 15.486], [5.699, 1.946, 15.326], [2.161, 1.026, 19.386], [0.87, 7.424, 23.644], [2.015, 9.173, 23.218], [9.926, 3.924, 22.12], [4.616, 1.375, 12.653], [8.56, 7.427, 23.594], [8.56, 0.425, 23.592], [7.267, 10.329, 19.455], [5.701, 9.132, 19.284], [4.678, 0.428, 22.116], [1.255, 2.327, 15.863], [5.789, 9.177, 21.829], [7.135, 7.789, 18.498], [8.51, 5.679, 21.634], [8.544, 7.668, 16.063], [1.702, 6.452, 9.99], [4.298, 3.248, 13.712], [1.277, 0.103, 9.936], [5.049, 9.62, 17.463], [1.209, 6.456, 12.32], [2.321, 0.392, 16.852], [7.333, 5.027, 19.521], [10.744, 7.77, 14.571], [6.422, 0.682, 13.784], [4.658, 10.014, 14.565], [2.37, 4.019, 13.134], [9.666, 1.544, 13.648], [2.859, 0.18, 13.276], [0.311, 2.013, 17.697], [4.418, 4.438, 15.517], [9.294, 5.199, 15.478], [0.311, 8.707, 17.296], [5.847, 7.149, 16.169], [7.76, 2.504, 13.198]]}, "run_times": ["melt and quench of 2 cells with the learned potential PET-MAD, 64 runs (163 atoms): 1,997 to 6,034 s each on 4 vCPUs (AMD EPYC, Intel Xeon).", "r²SCAN relaxation, 128 runs (163 atoms): 150 to 2,032 s each on 16 vCPUs (AMD EPYC, Intel Xeon).", "HSE06 single point, 4 runs (163 atoms): 460 to 1,134 s each on 16 vCPUs (AMD EPYC, Intel Xeon)."]}